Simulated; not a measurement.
{"material": "Cmcm TiSi₂(001) on P6₃/mmc AuSn(10-10)", "family": "joints between two conductors", "design": {"substrate": "AuSn", "film": "TiSi2 Cmcm", "fit": 1}, "method": "One abrupt interface between two stoichiometric slabs in vacuum, at 0 K, with the film strained to the substrate. Indices are on the axes of each space group's standard setting. Each crystal was relaxed beforehand in r²SCAN+rVV10 in VASP. The learned potential PET-MAD ranked its faces and endings, and with D3 chose the arrangement, and but for magnetic metals and some other magnets set the film's thinning and inner displacements and each slab's far face, which DFT holds as they are. r²SCAN+rVV10 in our DFT code (PAW, 480 eV, dipole correction) relaxed up to 6 Å on each side of the interface, and the same atoms of each slab alone, for up to three pairs of endings. The values are those of the pair with the highest work of separation less the cost of its two cuts, which is the potential's less what the bare slabs gain in DFT.", "check_against_measurements": {"summary": "The works were compared with published values for 30 pairs. The 6 pairs of solid elements, whose values rest on estimated surface energies, were 0.27 J/m² off (root mean square), but the 24 of a metal on a carbide, nitride or boride, mostly measured as liquid drops and then raised by 28% (the median by which the solid metals' calculated surface energies exceed their liquids' measured surface tensions), were 1.3 J/m² too high on average, and their differences hardly beat predicting none (1.15 against 1.26 J/m²). The work functions of 41 faces, nearly all of elements, were 0.31 eV off, and 0.11 eV too low on average. Works between other compounds, and the distance, are unchecked. About a fifth of the library was added after this comparison: most of its magnets, ordered alloys and semimetals, every crystal of over 24 atoms, and those with Pr, Nd or a noble gas.", "properties": {"work of separation": {"bar": "missed, with an error in a change of 1.18 J/m², against a bar of 0.45 and 1.44 for predicting no change", "least_change_taken_as_resolved": "1.45 J/m²"}, "contact potential": {"bar": "missed, with an error in a change of 0.41 eV, against a bar of 0.30 and 0.82 for predicting no change", "least_change_taken_as_resolved": "0.45 eV"}}}, "warnings": ["Nothing tests how far the two crystals would react in time, or whether this interface could be grown. Other faces, endings or oxygen contents can give very different values."], "caution": "Some of these results are doubtful; see the notes after them.", "substrate": {"formula": "AuSn", "space_group": "P6_3/mmc", "lattice_lengths_A": [4.334, 4.334, 5.586], "face": "(10-10)", "cells_in_the_ending": 1, "outer_planes_before_relaxing": "Sn, Au₂ at 1.3 Å, Sn at 2.5 Å", "on_the_relaxed_bare_face": "each element's outermost atom lies at a depth of 0.0 Å for Sn and 1.2 Å for Au", "bare_work_function_eV": 4.37}, "film": {"formula": "TiSi2", "space_group": "Cmcm", "lattice_lengths_A": [3.522, 13.501, 3.563], "face": "(001)", "cells_in_the_ending": 1, "outer_planes_before_relaxing": "TiSi₂, TiSi₂ at 1.8 Å", "on_the_relaxed_bare_face": "each element's outermost atom lies at a depth of 0.0 Å for Si and 0.2 Å for Ti", "note": "The lattice lengths are the unstrained crystal's, and the bare levels the strained film's.", "bare_work_function_eV": 4.59}, "fit": "2 cells of TiSi₂(001) on 2 of AuSn(10-10), with [100] along [1-21-3], in 48.4 Å² and 74 atoms; the film is strained by +1.5% and +0.4% in the plane and −0.3% along its normal", "values": {"work_of_separation_J_per_m2": 1.71, "shortest_distance_across_A": 2.38, "contact_potential_eV": 0.22}, "standard_errors": {}, "definitions": {"work_of_separation_J_per_m2": "The energy to part the interface into two relaxed slabs, with the film still strained.", "shortest_distance_across_A": "The shortest distance between an atom of the substrate and one of the film.", "contact_potential_eV": "The film's work function less the substrate's, on the bare faces that join."}, "search": ["the learned potential PET-MAD, with D3's dispersion, relaxed 32 placings, and has a work of separation of 2.02 J/m² for this one", "AuSn ends, before relaxing and in one cell of its face, in Sn, Au₂ at 1.3 Å, Sn at 2.5 Å", "TiSi₂ ends, before relaxing and in one cell of its face, in TiSi₂, TiSi₂ at 1.8 Å"], "other_endings": [], "bonding": "shortest distance across 2.38 Å (Si–Au, the film's atom first); contacts within 1.17 times their covalent radii and 0.7 Å of both atoms' shortest: Si–Au 8.3 per nm² at 2.38–2.73 Å, Ti–Sn 6.2 per nm² at 2.78–3.46 Å, Si–Sn 6.2 per nm² at 2.84–2.89 Å, Ti–Au 8.3 per nm² at 3.00–3.38 Å", "structure": {"cell_A": [[4.334, 5.586, 0.0], [-4.334, 5.586, 0.0], [0.0, 0.0, 40.32]], "symbols": "Sn Au Au Sn Sn Au Au Sn Sn Au Au Sn Sn Au Au Sn Sn Au Au Sn Sn Au Au Sn Sn Au Au Sn Sn Au Au Sn Ti Si Si Ti Si Si Ti Si Si Ti Si Si Ti Si Si Ti Si Si Ti Si Si Ti Si Si Ti Si Si Ti Si Si Ti Si Si Ti Si Si Ti Si Si Ti Si Si", "substrate_atoms": 32, "positions_from_the_learned_potential_A": [[0.02, 1.4, 7.15], [-2.15, 5.58, 8.3], [-2.15, 8.39, 8.29], [0.02, 9.77, 9.4], [-2.17, 6.98, 10.79], [-4.33, 5.59, 11.95], [0.0, 2.79, 11.95], [2.17, 4.19, 13.2], [0.0, 1.4, 14.45], [-2.1, 5.58, 15.84], [-2.17, 8.32, 15.58], [0.0, 9.77, 16.68], [-2.09, 6.63, 18.48], [4.11, 5.77, 20.32], [-0.05, 2.59, 19.07], [1.95, 3.98, 20.12], [0.02, 6.98, 7.15], [2.18, 5.58, 8.3], [-2.15, 2.8, 8.29], [0.02, 4.19, 9.4], [2.17, 6.98, 10.79], [0.0, 5.59, 11.95], [0.0, 8.38, 11.95], [-2.17, 4.19, 13.2], [0.0, 6.98, 14.45], [2.11, 5.56, 15.76], [2.16, 8.34, 15.58], [0.01, 4.05, 16.83], [2.04, 6.81, 18.27], [0.16, 6.49, 20.73], [-0.04, 8.55, 19.0], [-2.04, 4.03, 20.35], [2.16, 5.16, 32.95], [-1.7, 8.15, 33.17], [-0.51, 4.99, 33.01], [-2.12, 6.24, 31.3], [1.55, 3.39, 31.25], [0.56, 6.4, 31.32], [2.14, 5.18, 29.48], [-1.5, 7.99, 29.51], [-0.53, 5.01, 29.51], [-2.11, 6.23, 27.75], [1.55, 3.4, 27.75], [0.56, 6.39, 27.75], [2.15, 5.17, 26.0], [-1.53, 8.01, 26.0], [-0.53, 5.0, 25.99], [-2.12, 6.25, 24.27], [1.56, 3.36, 24.2], [0.57, 6.41, 24.26], [2.17, 5.2, 22.6], [-1.52, 8.04, 22.35], [-0.53, 5.01, 22.55], [-0.01, 2.37, 32.95], [-3.87, 5.36, 33.17], [1.66, 7.79, 33.01], [0.04, 9.03, 31.3], [3.72, 6.19, 31.25], [-1.6, 3.61, 31.32], [-0.03, 2.39, 29.48], [-3.67, 5.2, 29.51], [1.64, 7.8, 29.51], [0.06, 9.02, 27.75], [3.72, 6.2, 27.75], [-1.6, 3.6, 27.75], [-0.02, 2.39, 26.02], [-3.68, 5.22, 26.0], [1.64, 7.8, 26.0], [0.04, 9.03, 24.27], [3.74, 6.22, 24.24], [-1.62, 3.58, 24.22], [-0.04, 2.38, 22.43], [-3.68, 5.21, 22.46], [1.57, 7.81, 22.47]], "relaxed_positions_A": [[0.02, 1.4, 7.15], [-2.15, 5.58, 8.3], [-2.15, 8.39, 8.29], [0.02, 9.77, 9.4], [-2.17, 6.98, 10.79], [-4.33, 5.59, 11.95], [0.0, 2.79, 11.95], [2.17, 4.19, 13.2], [0.0, 1.4, 14.45], [-2.08, 5.6, 15.83], [-2.16, 8.34, 15.57], [-0.01, 9.82, 16.69], [-2.05, 6.57, 18.51], [4.07, 5.79, 20.37], [-0.02, 2.56, 19.08], [1.98, 3.95, 20.14], [0.02, 6.98, 7.15], [2.18, 5.58, 8.3], [-2.15, 2.8, 8.29], [0.02, 4.19, 9.4], [2.17, 6.98, 10.79], [0.0, 5.59, 11.95], [0.0, 8.38, 11.95], [-2.17, 4.19, 13.2], [0.0, 6.98, 14.45], [2.09, 5.57, 15.74], [2.15, 8.36, 15.57], [0.0, 4.02, 16.85], [2.05, 6.72, 18.31], [0.13, 6.52, 20.73], [0.0, 8.54, 18.97], [-2.0, 4.01, 20.33], [2.15, 5.17, 33.01], [-1.71, 8.16, 33.23], [-0.52, 5.0, 33.07], [-2.13, 6.25, 31.35], [1.55, 3.4, 31.3], [0.55, 6.41, 31.38], [2.13, 5.19, 29.53], [-1.51, 8.0, 29.57], [-0.54, 5.02, 29.56], [-2.12, 6.24, 27.81], [1.55, 3.41, 27.81], [0.55, 6.4, 27.81], [2.15, 5.17, 26.03], [-1.54, 8.02, 26.04], [-0.54, 5.0, 26.02], [-2.14, 6.26, 24.28], [1.59, 3.35, 24.21], [0.55, 6.41, 24.26], [2.16, 5.21, 22.62], [-1.46, 8.01, 22.37], [-0.53, 5.02, 22.55], [-0.01, 2.38, 33.01], [-3.88, 5.37, 33.23], [1.65, 7.8, 33.07], [0.03, 9.04, 31.35], [3.71, 6.2, 31.3], [-1.61, 3.62, 31.38], [-0.04, 2.39, 29.53], [-3.67, 5.21, 29.57], [1.63, 7.81, 29.56], [0.05, 9.03, 27.81], [3.71, 6.2, 27.81], [-1.61, 3.61, 27.81], [-0.01, 2.39, 26.03], [-3.7, 5.24, 26.03], [1.63, 7.81, 26.03], [0.02, 9.04, 24.29], [3.76, 6.2, 24.24], [-1.62, 3.59, 24.23], [-0.05, 2.38, 22.46], [-3.66, 5.2, 22.48], [1.56, 7.81, 22.46]], "largest_force_eV_per_A": 0.035}, "notes_on_the_results": {"warnings": ["The joined cell has rearranged, moving an atom of Au in AuSn by 1.6 Å, and another search could end elsewhere."]}, "run_times": ["structure search with the learned potential PET-MAD and D3 (74 atoms): 150 s on 16 vCPUs (AMD EPYC).", "r²SCAN+rVV10 relaxation of a slab in our DFT code, 3 runs (32 to 74 atoms): 29 to 70 s each on 16 vCPUs (AMD EPYC, Intel Xeon).", "r²SCAN+rVV10 single point of a slab in our DFT code, 3 runs (32 to 74 atoms): 29 to 254 s each on 16 vCPUs (AMD EPYC, Intel Xeon)."]}